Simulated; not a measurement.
{"formula": "La3AuGe", "space_group": "P-1", "property": "electric field gradients and quadrupole couplings", "method": {"name": "r²SCAN", "program": "dft", "known_error": "These runs use the DFT code's usual PAW data, as the ground state did."}, "notes": ["The gradients are for atoms at rest. Vzz is the tensor's principal value of largest size. A coupling is the size of eQVzz/h, for the isotope's tabulated quadrupole moment Q (Stone, IAEA, INDC(NDS)-0833, 2021). A site's number counts its element's sites in the structure's order.", "Spin–orbit coupling is left out, which can move the gradients at and beside Au. In our tests it moved some heavy elements' by next to nothing, and Bi's in Bi₂Se₃ by over half.", "At La1, La2, La3 and Ge, a coarser mesh of k-points may change the gradient by up to a quarter, or by 0.04 × 10²¹ V/m² where it is small.", "The gradients are those of the magnetic state, whose order, uneven filling of the orbitals or slight distortion can give a site a gradient or an asymmetry that the structure's symmetry forbids. Where it makes a site's atoms differ, the largest is given. An NQR line leaves out the hyperfine field of that order, which would split it.", "The remaining notes are on the crystal's structure and ground state.", "r²SCAN can give a metal moments that are too large, or that the real one lacks, and can choose the wrong order."], "caution": "Some of these results are doubtful; see the notes after them.", "values": {"sites": {"La1": {"Vzz_1e21_V_per_m2": 15.5, "asymmetry": 0.73, "isotope": "139La", "quadrupole_coupling_size_MHz": 77.0, "highest_NQR_line_MHz": 15.6}, "La2": {"Vzz_1e21_V_per_m2": 2.08, "asymmetry": 0.97, "isotope": "139La", "quadrupole_coupling_size_MHz": 10.4, "highest_NQR_line_MHz": 1.99}, "La3": {"Vzz_1e21_V_per_m2": 13.8, "asymmetry": 0.25, "isotope": "139La", "quadrupole_coupling_size_MHz": 68.5, "highest_NQR_line_MHz": 14.6}, "Au": {"Vzz_1e21_V_per_m2": 15.9, "asymmetry": 0.88, "Vzz_axis": "at 76° to its shortest bond (to Ge)", "isotope": "197Au", "quadrupole_coupling_size_MHz": 210, "highest_NQR_line_MHz": 118}, "Ge": {"Vzz_1e21_V_per_m2": 7.36, "asymmetry": 0.35, "isotope": "73Ge", "quadrupole_coupling_size_MHz": 34.9, "highest_NQR_line_MHz": 5.76}}}, "structure": {"cell": {"a": 6.221, "b": 6.269, "c": 8.195, "alpha": 82.64, "beta": 76.39, "gamma": 75.94}, "sites": [["La", "2i", 0.0595, 0.2143, 0.0785], ["La", "2i", 0.2083, 0.1919, 0.5307], ["La", "2i", 0.4173, 0.6625, 0.1914], ["Au", "2i", 0.2751, 0.6651, 0.5809], ["Ge", "2i", 0.4346, 0.8777, 0.8164]], "relaxed_in": "r²SCAN", "starting_structure": "a calculated one from the Alexandria database"}, "ground_state": {"method": "r²SCAN", "program": "dft", "energy_above_hull_meV_per_atom": 84, "magnetic_order": "ferrimagnetic", "kind_of_order_is_decided_in_this_method": false}, "notes_on_the_results": {"notes": ["By Löwdin's projections in the DFT code, Au's d orbitals hold 9.55 electrons, and dxy + dx²−y² − (dxz + dyz)/2 − dz² is −0.01, with z along the axis of Vzz. These counts move charge from anions to cations, so they compare only between sites with like neighbours, and to about 0.03 electron. A positive imbalance makes Vzz more positive, but uneven p orbitals, which aren't counted, often outweigh it.", "The gradient at Au is less sure than the known error says. Those of linear gold(I) were 11 to 38% too small, and those of square-planar gold(III) up to 1.9 mm/s off, most of all where the measured one is near zero.", "Where the asymmetry is near 1, Vzz's sign and axis say little."]}, "run_times": {"this_property": ["r²SCAN single point with electric field gradients (10 atoms, 1,430 k-points, spin-polarised): 4.8 min on 60 vCPUs (Intel Xeon).", "r²SCAN single point with electric field gradients on a coarser k-mesh as a check (10 atoms, 700 k-points, spin-polarised): 7.7 min on 16 vCPUs (Intel Xeon).", "r²SCAN single point (10 atoms, 320 k-points, spin-polarised): 49 min on 16 vCPUs (AMD EPYC).", "Together these used 20 vCPU-hours."]}}